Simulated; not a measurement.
{"formula": "NdTmS3", "space_group": "P2_1/m", "property": "orbital make-up of the electronic states", "method": {"name": "r²SCAN, with Löwdin's projections of the states", "program": "our DFT code", "known_error": "In our tests on 61 crystals, our DFT code and VASP agreed within 0.05 eV on a centre and 1 point on a share nine times in ten, but another choice of orbitals often changes a share by 10 to 60% of itself, and typically moves a centre by 0.1 eV, or by 0.3 for an early metal's d and 0.7 for a metal's p."}, "notes": ["Our DFT code projects the states on free atoms' orbitals, made orthogonal by Löwdin's method, and our own script averages over energy, so counts and shares are approximate.", "A shell's centre is the mean energy of the middle 80% of its filled states, over all its element's atoms, and its marks are the means around their 10% and 90% points. Its count includes its share of the bonds, so a formally empty shell has one too.", "Energies are from the valence-band top, and states are counted down to −17 eV. A shell may have gaps between its marks, so its centre is a mean and needn't be a level. Weight in a distant band can pull a mark far out, and the centre too.", "The shares of the highest filled and the lowest empty state are means over any states that are degenerate with them. Those within 0.3 eV can differ, since a flatter band nearby can outweigh that state.", "The rest of the states lies in shells that aren't named, such as most elements' outer s, or in no orbital, as between the atoms. Most metals' empty p shells aren't projected on, so their neighbours' counts and shares take in part of that weight.", "The d shells of Nd and Tm are wide enough to take in part of the neighbours' states, so their weight in the filled states can be too high.", "The remaining notes are on the crystal's structure and ground state.", "A real form can lie above another if it is made at high pressure or temperature. DFT can also misrank two forms, as r²SCAN puts rutile above anatase, and hcp Co above bcc.", "Nd and Tm are calculated as trivalent, with their 4f electrons held in the core, so those moments and levels are left out. Their PAW files are pslibrary's, regenerated with an added f projector that was set by agreement with VASP.", "Tm's empty 4f level may really lie below the conduction band, and narrow the gap."], "structure": {"cell": {"a": 10.987, "b": 3.937, "c": 21.419, "beta": 101.37}, "sites": [["Nd", "2e", 0.0888, 0.25, 0.3631], ["Nd", "2e", 0.2015, 0.25, 0.0372], ["Nd", "2e", 0.307, 0.25, 0.2332], ["Nd", "2e", 0.6953, 0.25, 0.2663], ["Tm", "2e", 0.031, 0.25, 0.8514], ["Tm", "2e", 0.1805, 0.25, 0.5456], ["Tm", "2e", 0.4466, 0.25, 0.9165], ["Tm", "2e", 0.5226, 0.25, 0.5876], ["S", "2e", 0.0363, 0.25, 0.2289], ["S", "2e", 0.1267, 0.25, 0.663], ["S", "2e", 0.2549, 0.25, 0.8235], ["S", "2e", 0.364, 0.25, 0.4645], ["S", "2e", 0.4533, 0.25, 0.1344], ["S", "2e", 0.4955, 0.25, 0.7198], ["S", "2e", 0.6434, 0.25, 0.0139], ["S", "2e", 0.6575, 0.25, 0.4013], ["S", "2e", 0.7486, 0.25, 0.6731], ["S", "2e", 0.7964, 0.25, 0.865], ["S", "2e", 0.9152, 0.25, 0.537], ["S", "2e", 0.9417, 0.25, 0.0554]], "relaxed_in": "r²SCAN", "starting_structure": "a calculated one from the Materials Project"}, "values": {"filled_shells": {"Nd 5d": {"electrons_per_atom": 1.8, "centre_eV": null, "lower_mark_eV": null, "upper_mark_eV": -1.2}, "Tm 5d": {"electrons_per_atom": 1.8, "centre_eV": null, "lower_mark_eV": null, "upper_mark_eV": -1.2}, "S 3p": {"electrons_per_atom": 4.7, "centre_eV": -2.25, "lower_mark_eV": -3.8, "upper_mark_eV": -0.8}}, "shares_within_0.3_eV_of_the_valence_band_top_percent": {"S 3p": 92, "Tm 5d": 3, "Nd 5d": 3, "the rest": 3}, "shares_within_0.3_eV_of_the_conduction_band_bottom_percent": {"Nd 5d": 59, "Tm 5d": 25, "S 3p": 9, "the rest": 7}, "shares_of_the_highest_filled_state_percent": {"S 3p": 95, "Tm 5d": 1, "Nd 5d": 1, "the rest": 2}, "shares_of_the_lowest_empty_state_percent": {"Nd 5d": 59, "Tm 5d": 27, "S 3p": 6, "the rest": 7}}, "ground_state": {"method": "r²SCAN", "program": "our DFT code", "energy_above_hull_meV_per_atom": 8, "magnetic_order_without_4f_moments": "none"}, "notes_on_the_results": {"notes": ["Part of Nd 5d lies far down, among the s bands, which pull its lower mark down to −11.1 eV, and can pull its centre too, which comes out at −3.41 eV, so neither is given as a value.", "Part of Tm 5d lies far down, among the s bands, which pull its lower mark down to −11.9 eV, and can pull its centre too, which comes out at −3.79 eV, so neither is given as a value.", "The remaining notes are on the crystal's structure and ground state.", "The crystal lies 8 meV per atom above another structure of this formula, one built by analogy with a form of NdLuS₃, in space group Cmcm.", "At its size, the gap in r²SCAN is typically 20 to 40% too narrow, by our tests, and can be under half the real one."]}, "run_times": {"this_property": ["Our DFT code, r²SCAN single point with density of states (40 atoms, 72 k-points, 252-point k-mesh for the density of states): 3.8 min on 16 vCPUs (AMD EPYC)."]}}